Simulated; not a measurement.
{"formula": "Ti2IBrCl2", "space_group": "Pmn2_1", "property": "refractive index and optical absorption", "method": {"name": "r²SCAN+U+rVV10 by independent particles, moved to HSE06's gap, without excitons, local fields, phonons or spin–orbit coupling", "program": "dft", "known_error": "We have no test on magnets, and in our tests on 54 other crystals with direct gaps over 1.2 eV, it missed the refractive index measured below the gap by 3% on average."}, "notes": ["In a magnet one shift for all transitions is crude, and those within an ion's own shell, which colour many such crystals, are missing. Its magnetic order, with its orbitals, has less symmetry than the given structure, and so adds to any difference between polarisations. Domains, or warmth, would average that part out. Local fields would lower the index and the absorption most for light polarised perpendicular to its layers. In our tests on four layered semiconductors, that index less the one within the layers was 0.2 to 0.6 too high, so a large birefringence may be half the real one, and a small one many times too small or of the wrong sign. If p, d or f levels of I form a band edge, spin–orbit coupling mixes them, which can brighten a weak or forbidden transition, though not one that parity forbids, and can shrink the spread between polarisations.", "The onsets share the error of HSE06's gap. In our tests on 44 magnetic insulators of 3d metals, HSE06 missed the measured gap, mostly an edge of absorption, by 0.7 eV on average, and was usually too wide.", "The remaining notes are on the crystal's structure and ground state.", "In our tests on five chlorides and bromides, the gap in r²SCAN with a U was up to 1.5 eV too narrow.", "r²SCAN+U+rVV10 can choose the wrong magnetic order, or give one to a crystal that really has none."], "caution": "Some of these results are doubtful; see the notes after them.", "values": {"refractive_index_at_long_wavelengths": 1.96, "electronic_permittivity": 3.85, "refractive_index_at_589_nm": 2.04, "refractive_index_at_589_nm_by_polarisation": {"along a": 2.08, "along b": 2.09, "along c": 1.95}, "birefringence_at_long_wavelengths": 0.1, "birefringence_at_589_nm": 0.165, "abbe_number": null, "onset_of_direct_absorption_at_1_per_μm_eV": 2.71, "onset_above_band_gap_eV": 0.12, "onset_of_direct_absorption_at_10_per_μm_eV": 4.95, "direct_absorption_at_589_nm_per_μm": 0, "efficiency_of_an_ideal_solar_cell_0.5_μm_thick_by_direct_absorption_percent": 7.2}, "structure": {"cell": {"a": 3.888, "b": 6.657, "c": 12.99}, "sites": [["Ti", "2a", 0, -0.1168, 0.0005], ["Ti", "2a", 0, 0.613, 0.5], ["I", "2a", 0, 0.2203, 0.8591], ["Br", "2a", 0, 0.5482, 0.1202], ["Cl", "2a", 0, 0.2823, 0.4], ["Cl", "2a", 0, 0.9452, 0.5996]], "relaxed_in": "r²SCAN+U+rVV10 (U = 1.4 eV on Ti)", "starting_structure": "a calculated one from the Open Quantum Materials Database"}, "ground_state": {"method": "r²SCAN+U+rVV10", "program": "dft", "energy_above_hull_meV_per_atom": 22, "magnetic_order": "antiferromagnetic"}, "notes_on_the_results": {"notes": ["Every transition is moved up by 0.53 eV, which makes the least direct gap 2.71 eV, as in HSE06. The band gap in HSE06 is 2.58 eV, and without phonons nothing is absorbed between the two.", "The transition across r²SCAN+U+rVV10's least direct gap is forbidden or nearly so: its Kane energy 2|p|²/m is under 0.01 eV. The first transition at that point whose mean Kane energy is 1 eV or more lies 2.92 eV higher.", "Some polarisation reaches 1 per μm at 2.71 eV, and at 3.67 eV all of them do, a spread of 0.97 eV. By axis, it is first reached at 2.71 eV along a, 2.71 eV along b and 3.67 eV along c. In between, the strongest absorption falls back to 0.50 per μm, at 3.32 eV.", "Up to 10 eV, the mean ε₂, smoothed by 0.1 eV, has peaks of 0.89 at 2.9 eV, 0.84 at 3.8 eV and 4.9 at 7.2 eV.", "The mean index rises by 0.1032 from 656 to 486 nm, for an Abbe number of 10.1, which doesn't count, since the crystal absorbs at or near those wavelengths.", "Sunlight (AM1.5G) offers 5.2 mA/cm² above the band gap of 2.58 eV, of which a film 500 nm thick on a mirror, with no reflection at its front, absorbs 3.4 by direct transitions. With only the radiative loss of a perfect absorber with that gap, a film's efficiency would be 7.2%.", "The order of its spins splits polarisations that the given structure makes alike, so the spread of the onsets is unsure, and the birefringence may owe something to that order.", "The remaining notes are on the crystal's structure and ground state.", "The crystal's relaxation moved far from the starting structure.", "In its magnetic order, a distortion strains the crystal by up to 0.2% and shifts atoms by up to 0.02 Å, which is averaged out in the structure that is given."]}, "run_times": {"this_property": ["HSE06 single point with band energies (24 atoms, 12 k-points, bands at 6 k-points, spin-polarised): 2.1 min on 32 vCPUs (Intel Xeon).", "r²SCAN+U+rVV10 single point with independent-particle optics (24 atoms, 60 k-points, 30-point k-mesh for the optics, 283 bands, k·p interpolation between the k-points, spin-polarised): 85 s on 16 vCPUs (AMD EPYC).", "r²SCAN+U+rVV10 single point with independent-particle optics (24 atoms, 60 k-points, 1 k-point for the optics, 84 empty bands, spin-polarised): 5.2 min on 16 vCPUs (Intel Xeon).", "Together these used 2.9 vCPU-hours."]}}